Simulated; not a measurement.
{"formula": "MnAl12", "space_group": "Im-3", "property": "barrier to an atom's migration", "of": {"atom": "Al", "mechanism": "vacancy", "path": "the easiest"}, "method": {"name": "r²SCAN in a supercell, on paths from nudged elastic bands in the learned potential PET-OMat", "program": "The DFT code, with UPET 0.3.1 and ASE 3.30 for the paths", "known_error": "For vacancies in eight pure metals in our tests, plain r²SCAN missed measured barriers by 0.12 eV on average."}, "notes": ["The barrier is the least energy, above the lowest form of one isolated vacancy, at which the hops that were found join into an endless path. The energy to make the vacancy, its binding to other defects, and zero-point motion are left out.", "The supercell has 52 atoms and repeats every 10.5 Å, with the crystal's lattice held. The vacancy is neutral, since the crystal is a metal.", "For the vacancy and the saddle, DFT's energy is that of a structure which the potential relaxed and DFT didn't, since DFT's forces on it were already small. Only hops between Al's own sites were tried, though in an alloy a path through another element's may be lower.", "Each energy has its own size correction, for the strain between the defect and its periodic copies, which the potential finds in a cell of 312 atoms.", "The limiting hop is that of DFT's path, and needn't be the one that sets the potential's own barrier.", "PET-OMat takes no spins as input, and learned mostly from parallel ones.", "The search follows a limited number of forms and hops, and can miss a lower path.", "Fixed settings of the search for hops, unless a run says otherwise: BFGS relaxes the defect's forms to 0.015 eV/Å or for 150 steps, whichever comes first. Each hop is first relaxed halfway along, in up to 5 of the roomiest ways past the atoms in between. Only hops that may bear on a barrier, and a few more, get a band, by one of those ways. Another way gets one only if its middle lies below that band's top, so a lower way can be missed. A band starts with 5 to 9 images between its ends, and has springs of 1 eV/Å² and the improved tangent. FIRE moves it to 0.3 eV/Å or for 25 steps, and then, with its top image climbing and looser limits for the others, to 0.04 eV/Å or for 80 steps. A band that passes a resting place is split there. A top image that hasn't settled is then moved on its own, by BFGS. A hop is given up if its ends relax to other places, if over 0.12 eV/Å is left on its top image, or if an atom jumps over 2.2 Å between images. In a larger cell BFGS relaxes each form and saddle to 0.01 eV/Å or for 110 steps, with a saddle kept from moving along its band. Any band still running 120 minutes into the search is stopped, and so is any relaxation at 180 minutes.", "Fixed settings of DFT's correction of a hop: it takes up to 10 quasi-Newton steps, which start from the potential's force constants and move no atom over 0.2 Å. They end once the next is predicted to change the energy by under 0.02 eV, or 0.06 after the last that is allowed, and that change is added. A saddle whose first forces reach 0.15 eV/Å (rms) is also tested by a step off it, if any step is left.", "The remaining notes are on the crystal's structure and ground state.", "r²SCAN can give a metal moments that are too large, or that the real one lacks, and can choose the wrong order."], "structure": {"cell": {"a": 7.457}, "sites": [["Mn", "2a", 0, 0, 0], ["Al", "24g", 0, 0.1868, 0.3042]], "relaxed_in": "r²SCAN", "starting_structure": "a calculated one from the Materials Project"}, "values": {"barrier_eV": 0.62, "path_crosses_the_crystal": "in all three directions", "hops_calculated_in_DFT": [{"between": "two Al sites", "length_Å": 2.8, "saddle_above_the_lowest_form_eV": 0.58}, {"between": "two Al sites", "length_Å": 2.92, "direction": "along ⟨100⟩", "saddle_above_the_lowest_form_eV": 0.62}], "neighbours_of_the_moving_atom": {"at_the_limiting_saddle": "6 Al at 2.56 to 2.91 Å", "nearest_other_atom_there": "Al at 3.13 Å", "nearest_Al_there_had_they_not_moved": "2.34 to 3.00 Å", "nearest_Al_when_it_is_on_its_lattice_site": "10 at 2.76 to 2.92 Å"}, "size_correction_in_the_barrier_eV": 0.0, "by_the_learned_potential_alone": {"barrier_eV": 0.54, "energies_along_the_limiting_hop_without_size_correction_eV": [0.0, 0.19, 0.41, 0.45, 0.43, 0.22, 0.0], "limiting_hop_bows_by_Å": 0.2}}, "ground_state": {"method": "r²SCAN", "program": "dft", "energy_above_hull_meV_per_atom": 3, "magnetic_order": "antiferromagnetic"}, "notes_on_the_results": {"notes": ["The potential's own figures, the neighbours at the saddle and the size corrections come from structures that the learned potential PET-OMat relaxed and DFT didn't. The potential was trained on PBE.", "The supercell's net moment is 0.1 μB with the vacancy at rest, and 0.1 at the saddle. Each was started from one pattern of spins, and other states of the spins or orbitals, which weren't searched, could shift the barrier.", "On the potential's vacancy and saddle, r²SCAN found forces of 0.06 eV/Å (rms), for which the change from relaxing, under 0.02 eV, was only estimated.", "Of 6 candidate hops, the potential has a finished band for 4. With no correction for the cell's size, it has the limiting hop's top at 0.45 eV. The lowest hops that this calculation left to the potential are one of 2.79 Å along ⟨100⟩, with its top at 0.15 eV; one of 2.76 Å, at 0.61 eV. Those with no finished band include one of 3.97 Å, whose roughly relaxed middle lies at 2.06 eV.", "In the supercell the potential has 0.52 eV for the saddle that limits its own easiest path, and on the same structures, with no atom moved, a second potential, MACE-MPA-0, has 0.52 eV."]}, "run_times": {"this_property": ["The learned potential PET-OMat, relaxations and nudged elastic bands for a vacancy's hops, then single points of the smaller cell in MACE-MPA-0 (51 atoms, at least 4 paths, minima and saddles relaxed again with 311 atoms): 86 s on 16 vCPUs (Intel Xeon).", "The learned potential PET-OMat, finite-difference Hessian to precondition DFT's steps, 3 runs (51 atoms): 29 to 33 s each on 4 vCPUs (AMD EPYC), summing to 91 s.", "r²SCAN single point, 4 runs (51 atoms, 4×4×4 k-mesh, spin-polarised): 69 s to 1.7 min each on 16 vCPUs (AMD EPYC), summing to 5.6 min.", "Together these used 2.0 vCPU-hours."]}}